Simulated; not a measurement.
{"formula": "BaS", "space_group": "Fm-3m", "property": "point defect", "of": {"defect": "N on S's site"}, "method": {"name": "r²SCAN+rVV10 supercell at one k-point, searched from several starting structures in PBEsol, corrected for its size, and set against HSE06's band edges", "program": "VASP 6.6.1, with our DFT code for the band edges and the permittivity, our DFT code for the search for higher spins, and pydefect 0.10.1 for the correction", "known_error": "Twenty-four acceptors' levels were 0.26 eV from measured ones on average, and mostly too deep; formation energies were 0.5 eV off for Schottky and Frenkel pairs, nearly all in halides, and a like calculation of neutral oxygen vacancies was 0.8 eV off."}, "notes": ["Charges from +3 to −1 were calculated, in a supercell of 54 atoms whose images lie 13.6 Å apart. There, at one mean-value k-point, away from Γ, VASP relaxed 20 defect structures with PBEsol, and then, with r²SCAN+rVV10, the best at each charge that the defect held. A relaxation stops, often at its first step in the second functional, once it is predicted to gain under 4 meV more in the first or 8 meV in the second, and that gain is counted. One that runs out of steps may have up to 50 meV left. The size correction (after Kumagai and Oba) uses a static permittivity of 12.7.", "The remaining notes are on the crystal's structure and ground state.", "The gap in r²SCAN+rVV10 is typically 20 to 30% too narrow, by our tests."], "structure": {"cell": {"a": 6.392}, "sites": [["Ba", "4a", 0, 0, 0], ["S", "4b", 0.5, 0.5, 0.5]], "relaxed_in": "r²SCAN+rVV10", "starting_structure": "a measured one from the Crystallography Open Database"}, "values": {"host_band_gap_eV": 3.12, "stable_charges": [3, 2, 0, -1], "further_charges_may_be_stable": true, "transition_levels": [{"charges": "+3/+2", "above_valence_band_eV": 0.63, "below_conduction_band_eV": 2.49}, {"charges": "+2/0", "above_valence_band_eV": 0.99, "below_conduction_band_eV": 2.13}, {"charges": "0/-1", "above_valence_band_eV": 2.09, "below_conduction_band_eV": 1.03}], "formation_energy_with_fermi_level_at_valence_band_top_eV": {"+3": -1.08, "+2": -0.45, "+1": 0.56, "0": 1.53, "-1": 3.62}, "formation_energy_with_fermi_level_in_mid_gap_eV": 1.53, "growth_for_these_energies": {"favours_the_defect": "most", "chemical_potentials_from_elements_at_0_K_eV": {"N": -1.03, "S": -4.43}, "in_equilibrium_with": ["N₂ gas at 1000 K and 1 bar", "solid Ba₁₂N₇ from our own calculations"]}, "unpaired_electrons": {"+3": 2, "+2": 1, "0": 1, "-1": 0}, "capture_of_a_carrier": {"charge_before": -1, "captures": "hole", "zero_phonon_line_eV": 2.09, "relaxation_energy_eV": 0.62, "mean_phonon_energy_meV": 18, "huang_rhys_factor": null, "classical_barrier_to_nonradiative_capture_eV": null, "emission_peak_if_radiative_eV": 1.47, "emission_width_at_300_K_eV": 0.43}}, "ground_state": {"method": "r²SCAN+rVV10", "program": "our DFT code", "energy_above_hull_meV_per_atom": 0, "magnetic_order": "none"}, "notes_on_the_results": {"notes": ["Aligned by the mean electrostatic potential, HSE06's valence-band top lies 0.40 eV below r²SCAN+rVV10's, and its conduction-band bottom 0.31 eV above r²SCAN+rVV10's, whose gap is 2.41 eV with the supercell's settings. Unless it is said below, a deep level stays put while those edges move, so its depth changes by that edge's shift.", "The level (+2/0) takes more than one electron at once, but there the charge +1 lies 0.03 eV higher, so near that a negative U isn't shown.", "At a charge of −1, it has 6 Ba at 2.91 to 2.97 Å, where S had 6 Ba at 3.20 Å. At a charge of 0, with one unpaired electron and 88% of the atoms' spin on one N, it has 6 Ba at 2.98 to 3.12 Å, where S had 6 Ba at 3.20 Å. At a charge of +2, with one unpaired electron and 73% of the atoms' spin on one N, it has 1 S at 1.66 Å and 2 Ba at 2.60 Å, where S had 6 Ba at 3.20 Å (of which 4 Ba are now 4.05 to 5.56 Å away), and lies 2.7 Å off the site. At a charge of +3, with two unpaired electrons and 63% of the atoms' spin on one N, it has 1 S at 1.58 Å and 2 Ba at 2.73 Å, where S had 6 Ba at 3.20 Å (of which 4 Ba are now 4.43 to 6.02 Å away), and lies 3.1 Å off the site.", "Where a closed shell's last filled and first empty orbitals lay close in energy and were at least partly localised, our DFT code relaxed it in r²SCAN+rVV10 both without spin and as a triplet. For the charge of +3, where they lay 0.02 eV apart, the triplet was then relaxed in VASP too, and there it lies 0.79 eV lower than the closed shell, and so takes its place. No state with opposed spins and no net moment was sought.", "At a charge of −1 the defect can capture a hole from the valence-band top, which frees 2.09 eV. The atoms then move, by 4.0 amu^½ Å in mass-weighted distance, and give 0.62 eV to phonons, so the emission peaks at 1.47 eV. Of that relaxation, 0.25 eV is the correction for the cell's size, mostly for the ions' polarisation beyond it. The motion and its forces are only those within the cell. By the forces that set off that motion, the phonons' mean energy is 18 meV. That makes the band 0.25 eV wide at half its height in the cold, and 0.43 eV at 300 K. The classical barrier to capture and the Huang–Rhys factor are too sensitive to the small forces that were left on the initial structure to be given. Any error in HSE06's gap passes into these energies. Stiff modes rule the phonons' mean energy, so a Huang–Rhys factor made from it would be a lower bound. In our tests in GaN, this method's emission peaks were 0.15 to 0.9 eV too low.", "N₂ is taken as no richer than at 1000 K and 1 bar, and all else is at 0 K. With the Fermi level less than 0.36 eV above the valence-band top its energy is below zero, so it would form until it had pushed the Fermi level back.", "Each charge's spin was chosen at a k-point that splits degenerate levels, and in PBEsol unless another came close there or a triplet was run as above, so a higher one may be the true one. At a charge of +2 and +3 it has moved so far that it is really an interstitial beside a vacancy. Only the nearest neighbours are listed, so longer bonds may be left out. HSE06 often makes so wide a gap too narrow, by a few tenths of an eV or, in the widest, by over 2 eV, so levels may lie further from one edge or both than is given, and one just inside the true gap may be missed. The edges' error also passes into the formation energies of charged states, and of those with a shallow or localised carrier."]}, "run_times": {"this_property": ["Our DFT code, r²SCAN single point, 2 runs (2 atoms): 4 s (5×5×5 k-mesh) and 4 s (8×8×8 k-mesh) on 4 vCPUs (AMD EPYC).", "Our DFT code, r²SCAN single point with band energies, 3 runs (2 atoms, 5×5×5 k-mesh): from 3 s (bands at 6 k-points) to 5 s (bands at 47 k-points) on 4 vCPUs (AMD EPYC), summing to 12 s.", "Our DFT code, HSE06 single point with band energies (2 atoms, 5×5×5 k-mesh, bands at 2 k-points): 10 s on 16 vCPUs (Intel Xeon).", "Our DFT code, r²SCAN single point with band energies (2 atoms, 7×7×7 k-mesh, bands at 4 k-points): 4 s on 4 vCPUs (Intel Xeon).", "Our DFT code, r²SCAN DFPT Γ-point phonons, permittivity and Born charges with their ground state (2 atoms, 6×6×6 k-mesh, further k-points of its own for the field's response): 11 s on 4 vCPUs (Intel Xeon).", "pydefect, finite-size charge corrections, 25 runs: 1 to 4 s each on 4 vCPUs, summing to 55 s.", "Our DFT code, r²SCAN+rVV10 relaxation of a supercell's atoms, to compare its spins, 2 runs (54 atoms, 1 k-point, 3 steps): 3.6 min and 5.6 min (spin-polarised) on 4 vCPUs (Intel Xeon).", "Its runs, timed or not, include those on the perfect crystal, and any on an element, but not those behind its hull of competing phases."]}}